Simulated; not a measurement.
{"formula": "C18H12Cl2N2O", "space_group": "P-1", "property": "spin–orbit splittings at the band edges", "method": {"name": "r²SCAN with spin–orbit coupling", "program": "dft", "known_error": "In our tests on 11 semiconductors with no atom heavier than tellurium, r²SCAN's split-off energies were typically 5% under the measured ones (in Carrier and Wei, arXiv:cond-mat/0403409), while its gaps are usually too narrow, and its spin splittings have had only one test against measurement (Sakano et al., arXiv:1205.3005)."}, "notes": ["The bands, and so the gap, were made self-consistent with spin–orbit coupling, with no atom moved.", "The crystal has an inversion, which with time reversal keeps every level twofold, so no band's spins are split.", "Coordinates of k are in the reciprocal axes of the conventional cell.", "The remaining notes are on the crystal's structure and ground state.", "In a crystal of molecules, the gap in r²SCAN+rVV10 was typically 35 to 45% narrower than by G₀W₀ in our tests."], "values": {"r²SCAN_gap_without_the_coupling_eV": 2.42, "r²SCAN_gap_with_the_coupling_eV": 2.42, "valence_top_at": "zone-boundary point k = (0.5, 0, −0.5)", "conduction_bottom_at": "zone-boundary point k = (0, 0.5, 0)", "valence_spin_splitting_meV": 0, "valence_spin_splitting_coefficient_α_eV_Å": 0, "conduction_spin_splitting_meV": 0, "conduction_spin_splitting_coefficient_α_eV_Å": 0}, "structure": {"cell": {"a": 9.419, "b": 9.33, "c": 9.449, "alpha": 89.45, "beta": 117.24, "gamma": 90.62}, "sites": [["C", "2i", 0.0349, 0.1982, 0.1761], ["C", "2i", 0.0456, 0.7879, 0.542], ["C", "2i", 0.0844, 0.1582, 0.0649], ["C", "2i", 0.0911, 0.2542, 0.4535], ["C", "2i", 0.1435, 0.2045, 0.3381], ["C", "2i", 0.1417, 0.9068, 0.6322], ["C", "2i", 0.2052, 0.492, 0.988], ["C", "2i", 0.2089, 0.5542, 0.1222], ["C", "2i", 0.2442, 0.1255, 0.1163], ["C", "2i", 0.2744, 0.4933, 0.7647], ["C", "2i", 0.3026, 0.1666, 0.3867], ["C", "2i", 0.2998, 0.4457, 0.5489], ["C", "2i", 0.2888, 0.5534, 0.9124], ["C", "2i", 0.2988, 0.6785, 0.1826], ["C", "2i", 0.3542, 0.1276, 0.2768], ["C", "2i", 0.3564, 0.5352, 0.6765], ["C", "2i", 0.3824, 0.6755, 0.9788], ["C", "2i", 0.3888, 0.738, 0.1142], ["H", "2i", 0.0011, 0.1552, 0.9393], ["H", "2i", 0.0881, 0.7713, 0.8633], ["H", "2i", 0.0808, 0.7338, 0.4625], ["H", "2i", 0.0909, 0.9734, 0.6936], ["H", "2i", 0.1346, 0.3962, 0.9385], ["H", "2i", 0.1402, 0.5084, 0.1776], ["H", "2i", 0.3259, 0.4388, 0.4496], ["H", "2i", 0.3865, 0.1662, 0.5121], ["H", "2i", 0.444, 0.6194, 0.7024], ["H", "2i", 0.4779, 0.0995, 0.3148], ["H", "2i", 0.4494, 0.7246, 0.9234], ["H", "2i", 0.461, 0.8332, 0.1644], ["O", "2i", 0.2721, 0.939, 0.6404], ["N", "2i", 0.1727, 0.3861, 0.6939], ["N", "2i", 0.1897, 0.3561, 0.5626], ["Cl", "2i", 0.3066, 0.0835, 0.9756], ["Cl", "2i", 0.2947, 0.7626, 0.344]], "relaxed_in": "r²SCAN+rVV10", "starting_structure": "a measured one from the Crystallography Open Database"}, "ground_state": {"method": "r²SCAN+rVV10", "program": "dft", "energy_above_hull_meV_per_atom": 331, "magnetic_order": "none"}, "notes_on_the_results": {"notes": ["Without the coupling, neither edge is a threefold level that lies clear of the other bands, so no split-off energy is given.", "The remaining notes are on the crystal's structure and ground state.", "Its volume ends 8% smaller than in the measured structure from which it began. The calculation leaves out thermal and zero-point expansion."]}, "run_times": {"this_property": ["r²SCAN single point, 2 runs (70 atoms): 18 s (3×3×3 k-mesh) and 40 s (4×4×4 k-mesh) on 16 vCPUs (Intel Xeon).", "r²SCAN single point with band energies, 2 runs (70 atoms, 3×3×3 k-mesh): 23 s (bands at 66 k-points) and 61 s (bands at 94 k-points) on 16 vCPUs.", "r²SCAN+SOC single point with band energies (70 atoms, 3×3×3 k-mesh, with a search for the band edges over many further k-points): 43 s on 16 vCPUs (Intel Xeon).", "Together these used 49 vCPU-minutes."]}}